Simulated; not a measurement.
{"formula": "LiCl", "space_group": "Fm-3m", "property": "the band gap in LAK, TASK, mTASK or HLE17, semilocal stand-ins for a hybrid", "method": {"name": "a meta-GGA made for gaps, starting from the crystal as relaxed in r²SCAN", "program": "VASP 6.6.1", "settings": {"functional": "LAK"}, "run_in": "LAK", "in_general": "Each meta-GGA is self-consistent on the ground state's structure and magnetic order, without spin–orbit coupling. In our tests against measured gaps, mean errors for s–p semiconductors and wide-gap insulators were: TASK +0.1 and −0.5 eV, mTASK +0.4 and +0.5, LAK −0.2 and −2.4, HLE17 −0.3 and −1.7, and r²SCAN −0.6 and −2.5. All were low for oxides with empty d shells, and TASK averaged −0.7 in oxides and fluorides. VASP gives the levels, and our own scripts find the band edges. Any check in GPAW calls Libxc through a wrapper of our own for LAK and HLE17, and makes some of its PAW files afresh."}, "structure": {"cell": {"a": 5.113}, "sites": [["Li", "4a", 0, 0, 0], ["Cl", "4b", 0.5, 0.5, 0.5]], "relaxed_in": "r²SCAN", "starting_structure": "a measured one from the Crystallography Open Database"}, "values": {"band_gap_in_LAK_in_eV": 7.71, "excess_of_the_least_direct_gap_over_the_band_gap_in_LAK_in_eV": 0}, "notes_on_the_results": {"notes": ["Band gap in LAK, by VASP, on the structure that r²SCAN gave: 7.71 eV, direct, at Γ.", "Band gap in r²SCAN itself, by our DFT code in the ground state: 7.29 eV, direct, at Γ."]}, "run_times": {"this_calculation": ["VASP, LAK ground state and band-edge search (2 atoms, 7×7×7 k-mesh): 36 s on 16 vCPUs (AMD EPYC)."]}}